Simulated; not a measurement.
{"formula": "Ba4MnRuO8", "space_group": "Cmmm", "property": "lattice thermal conductivity", "of": {"temperature_K": 300}, "method": {"name": "harmonic phonons by finite displacements in r²SCAN+U", "program": "Our DFT code for the forces and phonopy 4.13 for the interpolation, with our own scripts for the force constants and sums", "known_error": "In our tests of r²SCAN, 11 of 136 crystals with a measured structure had an imaginary mode, and in 7 crystals whose lowest mode was at 20i to 73i cm⁻¹, VASP's lay within 9 cm⁻¹ of it."}, "notes": ["Wavevectors q are in the reciprocal axes of the conventional cell.", "The remaining notes are on the crystal's structure and ground state.", "r²SCAN+U can choose the wrong magnetic order, or give one to a crystal that really has none."], "caution": "Some of these results are doubtful; see the notes after them.", "structure": {"cell": {"a": 5.75, "b": 13.087, "c": 5.748}, "sites": [["Ba", "4i", 0, 0.3557, 0], ["Ba", "4j", 0, 0.1425, 0.5], ["Mn", "2a", 0, 0, 0], ["Ru", "2c", 0.5, 0, 0.5], ["O", "4i", 0, 0.1476, 0], ["O", "4j", 0, 0.3477, 0.5], ["O", "8o", 0.2593, 0, 0.2587]], "relaxed_in": "r²SCAN+U (U = 1.7 eV on Mn)", "starting_structure": "a guess, made by putting other elements into another crystal's structure, and relaxing or resizing it with learned potentials"}, "values": {"conductivity_W_per_m_K": null}, "ground_state": {"method": "r²SCAN+U", "program": "our DFT code", "energy_above_hull_meV_per_atom": 0, "magnetic_order": "antiferromagnetic", "kind_of_order_is_decided_in_this_method": false}, "notes_on_the_results": {"notes": ["No conductivity was calculated, since the Boltzmann equation needs every phonon to be real.", "There are imaginary modes at 3 of the 6 wavevectors that were calculated. The lowest calculated mode is 117i cm⁻¹ at q = (0, 0, 1/2). It has 74% of its kinetic energy on O and 20% on Ru, and moves the atoms mostly along a. O moves furthest. So the crystal would distort at 0 K, unless zero-point motion prevents it. Heat can make such a structure stable, which harmonic phonons can't show.", "The remaining notes are on the crystal's structure and ground state.", "The magnetic order is undecided, since the lowest states are too close to rank with confidence.", "The crystal has moments on Ru, which has no U, and in our tests on such compounds the gap in r²SCAN+U was typically a third of HSE06's.", "The ground state leaves out spin–orbit coupling, which is strong on Ru, and can change or remove the moments, and with them the order and any gap."]}, "run_times": {"this_property": ["Our DFT code, r²SCAN+U single point, 65 runs (spin-polarised): from 30 s (28 atoms, 128 k-points) to 2.3 min (56 atoms, 64 k-points) on 16 vCPUs, summing to 97 min.", "Our DFT code, PBEsol+U single point, 2 runs (28 atoms, 24 k-points, spin-polarised): 22 to 26 s each on 4 vCPUs (AMD EPYC).", "Our DFT code, PBEsol+U single point, 2 runs (28 atoms, spin-polarised): 20 s (100 k-points) and 25 s (128 k-points) on 16 vCPUs (AMD EPYC).", "Our DFT code, PBEsol+U search for the lowest filling of the orbitals (28 atoms, 8 k-points, spin-polarised, light settings): 13 s on 4 vCPUs (AMD EPYC).", "Our DFT code, PBEsol+U relaxation (28 atoms, 48 k-points, spin-polarised, 6 steps): 28 s on 16 vCPUs (AMD EPYC).", "Our DFT code, PBEsol+U single point with band energies, 3 runs (28 atoms, 100 k-points, spin-polarised): from 20 s (bands at 17 k-points) to 51 s (bands at 96 k-points) on 16 vCPUs (AMD EPYC), summing to 1.8 min.", "Our DFT code, PBEsol+U DFPT permittivity and Born charges with their ground state (28 atoms, 60 k-points, further k-points of its own for the field's response, spin-polarised): 2.9 min on 16 vCPUs (AMD EPYC).", "phonopy, phonon spectrum and thermal properties from given force constants (14 atoms): 7 s on 4 vCPUs (Intel Xeon).", "phonopy, phonon density of states from given force constants (14 atoms): 3 s on 4 vCPUs (Intel Xeon).", "Together these used 28 vCPU-hours."]}}